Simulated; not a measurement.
{"formula": "PtGaO2", "space_group": "R-3m", "property": "optical response and colour of a metal", "method": {"name": "r²SCAN", "program": "dft", "known_error": "In our tests on 21 metals, its reflectance near 633 nm missed the measured one by 4 percentage points in the median, but by 19 to 28 in copper, TiN and AuAl₂, and in an earlier test by 38 in VN."}, "notes": ["The spectrum is that of independent particles, without local fields or spin–orbit coupling. The free electrons' damping isn't calculated, but taken as 0.1 eV. The transitions between bands are smeared by 0.1 eV, and their lifetimes, which would smooth peaks and dips, are left out.", "A reflectance is a flat surface's at normal incidence, and the colour is that of its mirror reflection in daylight. They and ε are means over polarisations. The film is free-standing and has that mean ε, and the sunlight is AM1.5G. The sphere is far smaller than the wavelength, and a value for a range is a mean over photon energy. The dip is the lowest clear local minimum from 390 to 750 nm, and its place is only rough.", "The lowest plasmon is taken as the first energy at which ε₁ rises through zero with an ε₂ under 2, or under 5 if that zero is sharp. The strongest peak of energy loss can lie far higher."], "structure": {"cell": {"a": 2.912, "c": 18.305}, "sites": [["Pt", "3a", 0, 0, 0], ["Ga", "3b", 0, 0, 0.5], ["O", "6c", 0, 0, 0.1111]], "relaxed_in": "r²SCAN", "starting_structure": "a calculated one from the Alexandria database"}, "values": {"unscreened_plasma_energy_of_free_electrons_eV": 4.54, "least_unscreened_plasma_energy_over_polarisations_eV": 0.49, "polarisation_of_plasmon_and_onset": "across c", "lowest_plasmon_eV": 4.8, "interband_onset_eV": null, "width_of_clear_window_above_plasmon_eV": 0.0, "reflectance_percent": {"450 nm": 31, "550 nm": 27, "633 nm": 36, "650 nm": 38}, "permittivity_at_633_nm": {"ε1": 0.73, "ε2": 3.8}, "dip_in_reflectance": {"wavelength_nm": 540, "reflectance_percent": 27}, "interband_ε2": {"0.5 eV": 12, "0.75 eV": 9.1, "1 eV": 6.8, "1.25 eV": 5.3, "1.5 eV": 4.3, "2 eV": 3.5, "3 eV": 5.6, "5 eV": 1.8}, "colour_CIELAB": {"L*": 61, "a*": 8, "b*": -2, "C*": 8}, "sunlight_absorbed_by_an_opaque_piece_percent": 55, "daylight_through_a_10_nm_film_percent": 66, "width_of_hyperbolic_range_eV": 1.3, "absorption_of_a_small_sphere_in_water_um2_per_um3": {"400 to 700 nm": 21, "700 to 1350 nm": 7.8}, "mean_interband_ε2_from_800_to_2500_nm": 7.2}, "ground_state": {"method": "r²SCAN", "program": "dft", "energy_above_hull_meV_per_atom": 32, "magnetic_order": "none"}, "notes_on_the_results": {"notes": ["The free electrons' plasma energy is 4.54 eV (5.5 across c and 0.5 along c). The plasmon is given for light polarised across c, where the crystal conducts best. That polarisation's ε₁ first rises through zero at 2.18 eV, but with an ε₂ of 5.3 that is too damped to count as a plasmon. The lowest zero that is sharp, or has little loss, is the plasmon at 4.80 eV. By axis, the lowest plasmons are: 4.80 eV (a zero at 2.18 eV is too damped) across c and none under 8 eV (a zero at 0.17 eV is too damped) along c.", "Up to 8 eV, the mean ε₂ of the transitions between bands has local peaks of 12 at 0.5 eV, 7.1 at 3.5 eV, 4.2 at 5.5 eV and 4.0 at 7.3 eV. For light polarised across c, the ε₂ of the transitions between bands is already over 1 at 0.3 eV, the lowest energy that is looked at, so no onset is given. It is over 1 at the plasmon, so no clear window, in which it would stay under 1, opens there.", "At 633 nm, by axis, ε is −2.3 + 5.6i across c and 6.8 + 0.19i along c. Depending on the polarisation, it reflects 44% across c and 20% along c, a contrast of 24 points.", "Between 0.5 and 5 eV, a small sphere of it in water absorbs with its most prominent peak at 3.97 eV, where its cross-section for each volume is 103 μm² per μm³ and ε is −3.1 + 2.8i for the polarisation that absorbs most. The sphere's plasmon needs ε₁ near −3.5 and a small ε₂.", "From 0.3 eV, the lowest energy that is looked at, to 1.60 eV the crystal is hyperbolic: ε₁ is negative for one polarisation and positive for another, and in both larger in size than ε₂. The loss matters least at 0.37 eV, where ε is −184 + 73i across c and 4.8 + 0.53i along c. Its upper end is set by the negative ε₁, and just beyond it ε is −6.6 + 6.7i across c. The next widest such range is from 3.78 to 4.02 eV."]}, "run_times": {"this_property": ["r²SCAN single point with independent-particle optics (4 atoms, 1,350 k-points, 43 bands, k·p interpolation between the k-points): 26 s on 4 vCPUs (AMD EPYC)."]}}